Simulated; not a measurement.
{"formula": "Sr2ZnSn3", "space_group": "P6_3/mmc", "property": "Mössbauer parameters", "of": {"nucleus": "119Sn"}, "method": {"name": "r²SCAN", "program": "dft", "known_error": "In our tests its isomer shifts missed 27 measured ones by 0.12 mm/s on average, and its splittings were typically a quarter off, and too large for tin(II)."}, "notes": ["The parameters are for atoms at rest. Velocities are for the γ ray of 23.87 keV. The splitting has the sign of eQVzz, for the excited level's tabulated quadrupole moment Q of −132 mb (Stone, IAEA, INDC(NDS)-0833, 2021). A site's number counts its element's sites in the structure's order.", "The isomer shift is against CaSnO₃ or SnO₂, from the density at the nucleus by a straight line that is fitted to the measured shifts of 27 sites. How well it ranks similar crystals hasn't been tested.", "Spin–orbit coupling is left out, which can move the gradients at and beside Sn. In our tests it moved some heavy elements' by next to nothing, and Bi's in Bi₂Se₃ by over half."], "structure": {"cell": {"a": 4.614, "c": 19.818}, "sites": [["Sr", "4e", 0, 0, 0.1352], ["Zn", "2c", "1/3", "2/3", 0.25], ["Sn", "2d", "1/3", "2/3", 0.75], ["Sn", "4f", "1/3", "2/3", 0.0303]], "relaxed_in": "r²SCAN", "starting_structure": "a calculated one, made by putting other elements into a structure from the Materials Project or the Crystallography Open Database and relaxing it with the learned potential PET-OMat"}, "values": {"sites": {"Sn1": {"isomer_shift_mm_per_s": 1.73, "quadrupole_splitting_mm_per_s": 0.42, "Vzz_1e21_V_per_m2": -5.06, "asymmetry": 0, "Vzz_axis": "along c"}, "Sn2": {"isomer_shift_mm_per_s": 2.14, "quadrupole_splitting_mm_per_s": 0.54, "Vzz_1e21_V_per_m2": -6.55, "asymmetry": 0, "Vzz_axis": "along c"}}, "mean_isomer_shift_mm_per_s": 2.0}, "ground_state": {"method": "r²SCAN", "program": "dft", "energy_above_hull_meV_per_atom": 0, "magnetic_order": "none"}, "notes_on_the_results": {"notes": ["By Löwdin's projections, Sn1's valence shell holds 1.42 s and 3.69 p electrons, of which the p orbital along the axis of Vzz holds 1.29 electrons, and the two across it 1.20 each on average; Sn2's valence shell holds 1.39 s and 2.78 p electrons, of which the p orbital along the axis of Vzz holds 1.02 electrons, and the two across it 0.88 each on average. These counts move charge from anions to cations, so they compare only between sites with like neighbours, and to about 0.03 electron. In our tests an imbalance of under 0.2 electron followed the gradient poorly. In a few test crystals an s electron was worth about +3.6 mm/s of shift, and a p electron −0.4."]}, "run_times": {"this_property": ["r²SCAN single point with electric field gradients (12 atoms, 784 k-points): 12 s on 16 vCPUs (AMD EPYC).", "r²SCAN single point with electric field gradients (12 atoms, 363 k-points): 25 s on 4 vCPUs (AMD EPYC).", "r²SCAN single point (12 atoms, 363 k-points): 29 s on 4 vCPUs (AMD EPYC).", "Together these used 6.8 vCPU-minutes."]}}